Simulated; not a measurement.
{"formula": "Cs2Ag2TiS4", "space_group": "P4_2/mcm", "property": "relaxed structure and ground state", "method": {"name": "r²SCAN", "program": "ABINIT 10.8.3", "in_general": "The crystal is relaxed with density functional theory in ABINIT, a plane-wave PAW code, using r²SCAN, a meta-GGA functional, with spin. DFT starts from a learned potential's guess (PET-MAD or PET-OMat) where that lies near the starting structure, and from the starting structure too where the guess goes far. A few collinear magnetic orders are tried wherever a moment survives, and the relaxation keeps the starting symmetry unless such an order lowers it. All this is at 0 K, for perfectly ordered crystals, without zero-point energy, spin–orbit coupling, a Hubbard U or long-range dispersion forces. ABINIT's PAW files are the JTH set, which was made with PBE."}, "values": {"volume_Å3_per_atom": 28.31, "density_g_per_cm3": 4.29, "formation_energy_eV_per_atom": -1.193, "band_gap_eV": 1.81, "least_direct_gap_eV": 2.1, "magnetic_order": "none"}, "structure": {"cell": {"a": 6.069, "c": 13.835}, "sites": [["Cs", "4i", 0.2688, 0.2688, 0], ["Ag", "4e", 0, 0.5, 0.25], ["Ti", "2b", 0, 0, 0.25], ["S", "8o", 0.2145, 0.2145, 0.3492]], "relaxed_in": "r²SCAN", "starting_structure": "a measured one from the Crystallography Open Database", "before_relaxation": {"space_group": "P4_2/mcm", "cell": {"a": 6.024, "c": 13.566}, "sites": [["Cs", "4i", 0.2714, 0.2714, 0], ["Ag", "4e", 0, 0.5, 0.25], ["Ti", "2b", 0, 0, 0.25], ["S", "8o", 0.2148, 0.2148, 0.3519]]}}, "measured": ["Measured at 153 K: a = 6.024 Å and c = 13.566 Å (Huang and Ibers, Inorganic Chemistry, 2001; COD 4319682). The relaxed volume is 3.5% larger. In the measured cell, the relaxed fractional coordinates put every atom within 0.04 Å of its measured place."], "notes_on_the_results": {"notes": ["Relaxed Cs₂Ag₂TiS₄: space group P4_2/mcm, 18 atoms in the primitive cell, 28.31 Å³ per atom, 4.29 g/cm³", "Neighbours: Cs has 8 S (4 at 3.61 and 4 at 3.78 Å) [CsS₈ cube]. Ag has 4 S at 2.57 Å and 2 Ti at 3.03 Å [AgS₄ tetrahedron, angles 95 to 119°]. Ti has 4 S at 2.30 Å and 4 Ag at 3.03 Å [TiS₄ tetrahedron]. S has 1 Ti at 2.30 Å, 2 Ag at 2.57 Å and 4 Cs (2 at 3.61 and 2 at 3.78 Å). The shortest Cs–Cs distance is 3.97 Å.", "Formation energy: −1.193 eV per atom, from bcc Cs (space group Im-3m), fcc Ag (space group Fm-3m), ω-Ti (space group P6/mmm, lower in r²SCAN than its usual form) and orthorhombic S₈ (space group Fddd).", "Magnetism: no moments survive from a start with parallel spins.", "Band gap (r²SCAN): 1.81 eV, indirect, from M to Γ. The least direct gap is 2.10 eV, at M."]}, "run_times": {"this_calculation": ["ABINIT, r²SCAN single point, 2 runs (18 atoms): 6.4 min (75 k-points) and 6.4 min (18 k-points, spin-polarised, light settings) on 16 vCPUs (AMD EPYC).", "The learned potential PET-OMat, finite-difference Hessian to precondition DFT's relaxation (18 atoms): 10 s on 4 vCPUs (AMD EPYC).", "ABINIT, r²SCAN relaxation (18 atoms, 18 k-points, 3 steps): 8.6 min on 16 vCPUs (AMD EPYC).", "ABINIT, r²SCAN single point with band energies (18 atoms, 16 k-points, bands at 41 k-points): 7.0 min on 16 vCPUs (AMD EPYC).", "Together these used 7.6 vCPU-hours."]}}